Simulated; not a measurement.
{"property": "adsorption energy", "adsorbate": "WCl5", "adsorbate_name": "tungsten pentachloride", "adsorbate_formula": "Cl5W", "surface": "bare Mo(110)", "series": ["Adsorption of compounds of W on bare Mo(110), changing the ligands", "Adsorption of the compounds MCl5 on bare Mo(110), changing the central atom M", "Adsorption of WCl5 on the close-packed faces of bare metals, changing the metal", "Adsorption of WCl5 on the metals, nitrides and oxides that meet in selective deposition, changing the surface"], "definition": "The energy of the slab with one adsorbate, less those of the relaxed clean slab and the free adsorbate, so that a negative one means binding. It has no zero-point, thermal or spin–orbit term.", "method": "Plane-wave PAW DFT, with a dipole correction and Gaussian smearing of 0.2 eV, extrapolated to none. r²SCAN+rVV10 relaxed the slabs at a cutoff of 570 eV with a Γ-centred 3×3 mesh. rev-vdW-DF2 and vdW-DF2 each relaxed the lowest structure and its references again, with no search of its own (so a looser form may be lower in it) and with the slab scaled to its own lattice, at 510 eV (570 for vdW-DF2). The free adsorbate is in a box, at Γ with 0.01 eV of smearing. The DFT code's cutoffs are the middle of a smooth edge, and its single points have its search for lower electronic states. Its runs with the adsorbate are spin-polarised, with a free moment.", "slab": "The slab was cut from the bulk crystal, with 4 atomic layers. The lowest 2 are held at the bulk's places. Its cell has 64 Mo, and one adsorbate on one side, which is 0.89 per nm².", "search": "The learned potential PET-MAD with D3 and another learned potential proposed poses from 208 starts and 48 further moves. DFT took a few steps in 15 trials, and went on to relax 4. The search was for the whole molecule, and didn't look for its reactions, whose products may lie much lower. Starts were put in contact, so a barrier may lie between the gas and a structure here.", "known_errors": "Against 16 measured energies of NH₃ and small organic molecules on Cu, Ag, Au and Pt, r²SCAN+rVV10 failed our check. It missed them by 0.22 eV on average (31% of their mean), always binding too strongly, and changes between like cases by 0.22 eV (42%). The other methods' errors in the energies were 11% in rev-vdW-DF2, 34% in vdW-DF2 and 55% in RPBE (4 cases). None of those adsorbates had Cl or W. Against the RPA on its own structures, on Cu, Ru, Mo and TiN, r²SCAN+rVV10 bound molecules more strongly by 0.42 eV on average (44%, in 38 cases), and atoms and radicals by 0.45 eV (12%, in 17). rev-vdW-DF2 did so by 21% and 13%. In 70 random cases, two searches that were at least as thorough as this one differed by over 0.05 eV in five (by up to 1.2 eV, or about 50%), and in a sixth only one of them found a minimum with the molecule whole. So a lower structure is missed in a few per cent or more. In 25 cases, 1.3 to 2 times the area moved the energy by 0.02 eV on average (1%), and 0.19 at most. On ten metallic faces two more held layers moved CO's and O's energies by 0.06 eV on average (2%), and by 0.13 at most.", "adsorption_energy_eV": {"r²SCAN+rVV10": -6.05, "rev-vdW-DF2": -5.66, "vdW-DF2": -4.17}, "agreement": "The 3 functionals agree on the sign. They span 1.88 eV, or 31% of r²SCAN+rVV10's value.", "lower_product_from_another_start": {"about": "So in r²SCAN+rVV10 the whole adsorbate is at best metastable. The barrier to this wasn't calculated and may be high, and other products may lie lower.", "binding": "It is split into ClW (bonded to the surface's Mo) and 4 × Cl (bonded to the surface's Mo). Within the adsorbate 4 W–Cl bonds opened.", "energy_from_the_same_zero_eV": {"r²SCAN+rVV10": -8.46, "rev-vdW-DF2": -7.88, "vdW-DF2": -6.34}}, "log10_of_the_desorption_rate_per_s": {"about": "Only an estimate, which takes the binding energy for the barrier. Its prefactor of 1e16 per second is assumed, and could be off by two or three powers of ten. Each 0.1 eV of error in the energy is about another, and r²SCAN+rVV10 mostly binds too strongly, so the true rate is probably higher, and may lie outside the range. A reaction may come first.", "150 °C": {"r²SCAN+rVV10": -56, "range_over_the_functionals": [-56, -34]}, "300 °C": {"r²SCAN+rVV10": -37, "range_over_the_functionals": [-37, -21]}}, "in_r²SCAN+rVV10": {"geometry": {"about": "A bond here is a distance within 0.4 Å of the sum of two covalent radii, or 0.3 Å with H.", "binding": "Its W is bonded to 2 Mo of the surface; 2 of its Cl are each bonded to 1 Mo of the surface; 2 of its Cl are each bonded to 3 Mo of the surface.", "bonds_to_the_surface": {"adsorbate W (which had bonds to 5 Cl) to surface Mo": {"ang": [2.59, 2.59], "bond_index_ICOBI": [0.81, 0.81]}, "adsorbate Cl (which had bonds to 1 W) to surface Mo": {"ang": [2.42, 2.43, 2.52, 2.52, 2.73, 2.73, 2.84, 2.86], "bond_index_ICOBI": [0.43, 0.43, 0.27, 0.27, 0.2, 0.2, 0.14, 0.14]}}, "height_of_its_lowest_Cl_over_the_outermost_Mo_ang": 2.11, "its_most_changed_bonds_free_and_adsorbed_ang": {"W–Cl": [[2.31, 2.546], [2.309, 2.543], [2.234, 2.456], [2.237, 2.456]]}, "largest_move_in_the_slab_but_for_H_ang": {"Mo": 0.13}, "shortest_distance_to_its_periodic_images_ang": 6.32}, "parts_of_the_energy_eV": {"straining_the_slab": 0.29, "straining_the_adsorbate": 2.93, "between_its_periodic_images_without_the_slab": 0.0, "joining_the_two_in_those_shapes": -9.27}, "rVV10's_term_within_the_whole_eV": -0.88, "bader_charges_e": {"net_on_the_adsorbate's_atoms": -1.69, "at_its_closest_bonds_before_and_after": {"adsorbate W (which had bonds to 5 Cl)": [2.25, 1.28], "adsorbate Cl (which had bonds to 1 W)": [-0.42, -0.58], "surface Mo": [-0.06, 0.15]}}, "dipole_of_the_free_adsorbate_debye": 0.58, "work_function_clean_and_covered_eV": [4.74, 5.43], "d_band_centre_of_the_clean_site_from_the_fermi_level_eV": {"Mo": -0.22}, "moments_muB": {"free_adsorbate": 1.0, "clean_slab": 0.0, "slab_with_the_adsorbate": 0.55, "of_which_on_the_adsorbate_by_hirshfeld": 0.67, "largest_on_an_atom_of_the_slab": {"Mo": -0.07}}, "vibrations": {"about": "Harmonic and unscaled. The slab is fixed but for atoms bonded to the adsorbate (unless 6.5 or more times as heavy as their partner), so some modes are partly the slab's. The zero-point change is with all of it fixed. The adsorbed list has only modes with over 12% of their kinetic energy on the adsorbate, so it may lack the Mo–W stretching against the surface, in which mostly the slab's lighter atom moves. Modes against the surface are rough, and those under 100 cm⁻¹ aren't listed.", "free_per_cm": [420, 410, 390, 362, 335, 188, 169, 166, 143, 108], "adsorbed_per_cm": [318, 299, 298, 278, 277, 244, 242, 220, 200, 179, 173, 173, 156, 155, 148, 147, 145, 137, 135, 131, 117, 106], "change_of_zero_point_energy_on_adsorption_eV": 0.01}, "structure": {"about": "In Å, from the slab's nearest atom, with z along the outward normal.", "cell_ang": [[10.891, 0.0, 0.0], [-3.63, 10.268, 0.0], [0.0, 0.0, 28.0]], "adsorbate": ["W 0.47 2.57 2.05", "Cl -1.93 3.40 2.01", "Cl 0.48 2.56 4.44", "Cl 2.87 1.72 2.01", "Cl -0.17 0.23 2.41", "Cl 1.10 4.92 2.41"], "nearest_atoms_of_the_slab": ["Mo 0.00 0.00 0.00", "Mo 0.95 5.14 0.00", "Mo 1.87 2.59 -0.13", "Mo -0.92 2.55 -0.13", "Mo 2.81 -0.02 -0.09", "Mo -1.86 5.15 -0.09", "Mo -3.67 2.59 -0.09", "Mo 4.62 2.55 -0.09", "Mo -2.71 -0.01 -0.16", "Mo 3.66 5.15 -0.16", "Mo -4.55 5.16 -0.12", "Mo 5.50 -0.02 -0.12"]}}, "as_the_other_functionals_relaxed_it": {"rev-vdW-DF2": {"lattice_longer_by_percent": 0.1, "bond_from_its_W_to_Mo_ang": 2.58}, "vdW-DF2": {"lattice_longer_by_percent": 2.7, "binding": "Its W is bonded to 2 Mo of the surface; 2 of its Cl are each bonded to 1 Mo of the surface; 2 of its Cl are each bonded to 2 Mo of the surface.", "bond_from_its_W_to_Mo_ang": 2.63}}, "orbital_levels_from_the_vacuum_eV": {"about": "An empty level within 1.2 eV of the vacuum is left out.", "r²SCAN+rVV10": {"free_adsorbate": {"highest_filled": -5.87, "lowest_empty": -5.34}}}, "runs_below": "They are those on the slab with its adsorbate, and any that ran out of memory. The references' had like inputs, and are left out with their warnings. The first steps were stopped after six on purpose, which the DFT code can call a failure.", "run_times": ["relaxations with a learned potential, and not DFT (70 atoms): 27 s on one shared H100.", "search for poses with the learned potential PET-MAD-S 1.6.0 and D3 (70 atoms): 786 s on 16 vCPUs (AMD EPYC).", "r²SCAN+rVV10 first steps from several poses in the DFT code, 5 runs (70 atoms): 400 to 2,752 s each on 16 vCPUs (AMD EPYC).", "r²SCAN+rVV10 relaxation, 4 runs (70 atoms): 229 to 2,377 s each on 16 vCPUs (AMD EPYC).", "run in the DFT code that needed more memory, 2 runs: 664 to 969 s each on 16 vCPUs (AMD EPYC).", "r²SCAN+rVV10 forces at displaced structures, for vibrations, in the DFT code (70 atoms): 9,758 s on 32 vCPUs (Intel Xeon).", "r²SCAN+rVV10 single point (70 atoms): 1,130 s on 32 vCPUs (Intel Xeon).", "r²SCAN+rVV10 single point (70 atoms): 319 s on 8 vCPUs (AMD EPYC).", "run in the DFT code that needed more memory: 310 s on 8 vCPUs (AMD EPYC).", "rev-vdW-DF2 relaxation (70 atoms): 252 s on 16 vCPUs (AMD EPYC).", "rev-vdW-DF2 single point, 2 runs (70 atoms): 87 to 165 s each on 8 vCPUs (AMD EPYC, Intel Xeon).", "vdW-DF2 relaxation (70 atoms): 848 s on 16 vCPUs (AMD EPYC).", "vdW-DF2 single point, 2 runs (70 atoms): 63 to 252 s each on 16 vCPUs (AMD EPYC, Intel Xeon).", "rev-vdW-DF2 relaxation (70 atoms): 124 s on 8 vCPUs (AMD EPYC).", "vdW-DF2 relaxation (70 atoms): 504 s on 8 vCPUs (AMD EPYC)."]}